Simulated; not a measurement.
{"formula": "Rh2CrSb", "space_group": "I4/mmm", "property": "magnetic ground state among collinear orders", "method": {"name": "r²SCAN", "program": "dft", "known_error": "On metals of V to Ni other than oxides and halides in our tests, it told rightly whether a magnet has a net moment or is an antiferromagnet in 82 of 96, made strong magnets' net moments 14% too large on average, and gave moments to 13 of 22 that have no magnetic order. Its competing phases and elements may have used any of our builds. Put on one zero, their energies agreed within 0.13 meV per atom in nine of ten, but about one magnetic run in fifty ended in another state."}, "notes": ["The moments are spins alone, and a site's is that within a sphere whose radius is about 0.4 of its atom's shortest bond.", "The values with spin–orbit coupling rest on a further run, with no atom moved and the spins started along c. All the others leave it out.", "Plain r²SCAN's moments in the antiferromagnetic metals that we tested were about right where the measured ones are large, but 1 to 2 μB too high where those are about 2 μB or less. Plain r²SCAN also gives moments, small or large, to many metals that have no magnetic order."], "caution": "Some of these results are doubtful; see the notes after them.", "values": {"magnetic_order": "antiferromagnetic", "kind_of_order_is_decided_in_this_method": true, "net_moment_μB_per_formula_unit": 0.0, "site_moments_μB": {"Cr": [3.36, -3.36], "Sb": [0.07, -0.07]}, "with_spin_orbit": {"sizes_of_spin_moments_μB": {"Cr": 3.36}}, "without_it_on_the_same_k_points": {"sizes_of_spin_moments_μB": {"Cr": 3.36}}, "list_of_orders": [{"order": "the ground state's order (spins opposed in none of the Cr–Cr pairs at 4.17 Å, all at 4.59 Å and none at 7.04 Å)", "energy_meV_per_magnetic_atom": -167}, {"order": "spins opposed in half of the Cr–Cr pairs at 4.17 Å, half at 4.59 Å and all at 7.04 Å", "energy_meV_per_magnetic_atom": -66}, {"order": "spins opposed in none of the Cr–Cr pairs at 4.17 Å, half at 4.59 Å and all at 7.04 Å", "energy_meV_per_magnetic_atom": -63}, {"order": "spins opposed in all of the Cr–Cr pairs at 4.17 Å, half at 4.59 Å and none at 7.04 Å", "energy_meV_per_magnetic_atom": -40}, {"order": "parallel spins", "energy_meV_per_magnetic_atom": 0}]}, "structure": {"cell": {"a": 4.101, "c": 7.251}, "sites": [["Rh", "4d", 0, 0.5, 0.25], ["Cr", "2a", 0, 0, 0], ["Sb", "2b", 0, 0, 0.5]], "relaxed_in": "r²SCAN", "starting_structure": "a calculated one from the Alexandria database"}, "ground_state": {"method": "r²SCAN", "program": "dft", "energy_above_hull_meV_per_atom": 0}, "notes_on_the_results": {"notes": ["By their coarse meshes of k-points, the list's energies can be several meV off.", "Spins are parallel out to 4.10 Å, and opposed in all of the Cr–Cr pairs at 4.64 Å and in none at 5.80 Å. The spins form alternating (001) layers, 3.6 Å apart.", "This is the lowest state found from seven collinear starts. The list's distances and energies, per Cr, are from rougher runs with fewer k-points, on the structure relaxed from parallel spins. With the two compared states relaxed and with the full k-points, this state lies 185 meV per Cr below parallel spins. The list leaves out further states, from −24 up."]}}